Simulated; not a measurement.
{"formula": "Mg3SeS2", "space_group": "Immm", "property": "point defect", "of": {"defect": "N on S's site"}, "method": {"name": "HSE06 supercell at one k-point, with the atoms held where r²SCAN left them after a search in PBEsol, and corrected for its size", "program": "VASP 6.6.1, with our DFT code for the band gap and the permittivities, and pydefect 0.10.1 for the correction", "known_error": "Only two deep acceptors' levels were checked, which were 0.06 and 0.13 eV deeper than measured; it binds localised holes less deeply than our study in r²SCAN, by up to 2 eV in the widest gaps."}, "notes": ["Charges from +1 to −1 were calculated, in a supercell of 54 atoms whose images lie 11.2 Å apart. There, at one mean-value k-point, away from Γ, VASP relaxed ten defect structures with PBEsol, and then, with r²SCAN, the best at each charge that the defect held. A relaxation stops, often at its first step in the second functional, once it is predicted to gain under 4 meV more in the first or 8 meV in the second, and that gain is counted. One that runs out of steps may have up to 50 meV left. The size correction (after Kumagai and Oba) uses a static permittivity of 15.5 to 17.0 by axis.", "Only the nearest neighbours are listed, so longer bonds may be left out.", "The remaining notes are on the crystal's structure and ground state.", "The gap in r²SCAN is typically 20 to 30% too narrow, by our tests."], "caution": "Some of these results are doubtful; see the notes after them.", "structure": {"cell": {"a": 3.74, "b": 5.302, "c": 11.236}, "sites": [["Mg", "2a", 0, 0, 0], ["Mg", "4i", 0, 0, 0.3254], ["Se", "2d", 0.5, 0, 0.5], ["S", "4j", 0.5, 0, 0.1665]], "relaxed_in": "r²SCAN", "starting_structure": "a calculated one from the Alexandria database"}, "values": {"host_band_gap_eV": 3.22, "stable_charges": null, "transition_levels": [{"charges": "+1/-1", "above_valence_band_eV": null, "below_conduction_band_eV": null}]}, "ground_state": {"method": "r²SCAN", "program": "our DFT code", "energy_above_hull_meV_per_atom": 15, "magnetic_order": "none"}, "notes_on_the_results": {"notes": ["VASP then ran HSE06 on three of the defect's structures and on the perfect cell, with the atoms held. Those are the states that were stable in r²SCAN or might become so, and the hybrid hasn't tested any other charge. The valence-band top is the perfect cell's highest level, moved by r²SCAN's step from its k-point to the true top, and the gap of 3.2 eV is HSE06's by our DFT code.", "As the Fermi level rises through the gap, the defect's charge seems to go from +1 to −1. (+1/−1) isn't settled: at a charge of 0, the study in r²SCAN, with self-interaction taken out, traps its hole, and the hybrid binds it less than that study does, and by under 0.6 eV if at all, on a structure from that study. Whatever that state's energy, the charges +1 and −1 cross 0.28 eV above the valence-band top and 2.95 eV below the conduction-band bottom, so the acceptor level is at least that deep. The charge of +1 may not be stable at all, since the state at a charge of 0 may lie lower.", "Counting from the valence-band top, the study from r²SCAN's energies, in the same gap, has (0/−1) at 0.40 eV. That study's energy at a charge of 0 isn't plain r²SCAN's, whose self-interaction tends to spread a carrier. The trapped hole's energy is taken from its orbital, as calculated in the same structure without that carrier.", "At a charge of −1, it has 6 Mg at 2.23 to 2.27 Å, where S had 6 Mg at 2.59 to 2.65 Å. At a charge of +1, it has 1 S at 1.89 Å and 4 Mg at 2.12 to 2.30 Å, where S had 6 Mg at 2.59 to 2.65 Å (of which 2 Mg are now 3.84 to 3.92 Å away), and lies 1.2 Å off the site.", "In HSE06 some of the charge is in a band at a charge of 0, so that state is left out.", "With self-interaction taken out, the study in r²SCAN traps a hole 0.40 eV from the valence-band top, at a charge of 0. Methods can differ by half an eV or more on such a carrier, even on one structure.", "These further numbers aren't settled. A state at a charge of 0 isn't counted, since some of the charge is in a band. If it is counted, then by HSE06's own states, at +1, 0 and −1, the metastable (0/−1) lies 0.15 eV above the valence-band top. The energy of so spread a hole depends on the cell. At its one k-point, the perfect crystal's highest filled level lies 0.15 eV below the valence-band top, and the hole gains up to 0.13 eV by exchange with itself.", "No starting structure put a second hole into the first one's distortion, so a state with two may lie lower than any here, which would deepen its level or add one.", "HSE06 often makes so wide a gap too narrow, by a few tenths of an eV or, in the widest, by over 2 eV, so levels may lie further from one edge or both than is given, and one just inside the true gap may be missed."]}, "run_times": {"this_property": ["Our DFT code, r²SCAN single point (6 atoms, 72 k-points): 7 s on 4 vCPUs (AMD EPYC).", "Our DFT code, HSE06 single point with band energies (6 atoms, 72 k-points, bands at 1 k-point): 22 s on 16 vCPUs (AMD EPYC).", "Our DFT code, r²SCAN single point with band energies (6 atoms, 243 k-points, bands at 4 k-points): 10 s on 4 vCPUs (AMD EPYC).", "Our DFT code, r²SCAN DFPT Γ-point phonons, permittivity and Born charges with their ground state (6 atoms, 135 k-points, further k-points of its own for the field's response): 13 s on 16 vCPUs (AMD EPYC).", "pydefect, finite-size charge corrections, 20 runs: 2 to 4 s each on 4 vCPUs, summing to 54 s.", "Its runs, timed or not, include those on the perfect crystal, and the semilocal search for the defect's structures."]}}